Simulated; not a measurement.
{"formula": "Tl3Pr2TmTe6", "space_group": "C2/m", "property": "band gap", "method": {"name": "HSE06, without phonons or spin–orbit coupling, but for the values that name the coupling", "program": "our DFT code", "known_error": "In our tests on six semiconductors with 4f electrons in the core, HSE06's gap was narrower than the measured one, mostly an edge of absorption, by 0.35 eV on average and by up to 0.6."}, "notes": ["HSE06's band edges were sought on its k-mesh, at points where the ground state's bands lie at or near their edges, and where its own levels pointed to a narrower gap. So a place that symmetry doesn't fix is usually taken from those bands, and is only rough.", "Real 4f levels can lie within the gap, and absorb light below it.", "Coordinates of k are in the reciprocal axes of the conventional cell.", "The remaining notes are on the crystal's structure and ground state.", "Pr and Tm are calculated as trivalent, with their 4f electrons held in the core, so those moments and levels are left out. Their PAW files are pslibrary's, regenerated with an added f projector that was set by agreement with VASP.", "Tm's empty 4f level may really lie below the conduction band, and narrow the gap.", "The ground state's values with spin–orbit coupling are our DFT code's without it, plus the changes that VASP finds in r²SCAN, since our DFT code can't add it with our PAW files that hold 4f electrons in the core."], "caution": "The crystal's structure or ground state is in some doubt; see the notes after the results.", "structure": {"cell": {"a": 7.789, "b": 13.484, "c": 8.479, "beta": 107.82}, "sites": [["Tl", "2a", 0, 0, 0], ["Tl", "4g", 0, 0.3291, 0], ["Pr", "4h", 0, 0.166, 0.5], ["Tm", "2d", 0, 0.5, 0.5], ["Te", "4i", 0.2541, 0, 0.7234], ["Te", "8j", 0.2332, 0.3397, 0.7193]], "relaxed_in": "r²SCAN+rVV10", "starting_structure": "a calculated one from the Alexandria database"}, "values": {"band_gap_eV": 0.94, "gap_type": "indirect", "valence_top_at": "zone-boundary point k = (0, 0, 0.5)", "conduction_bottom_at": "near k = (0.67, 0, −0.5)", "least_direct_gap_eV": 1.62, "least_direct_gap_at": "zone-boundary point k = (0, 0, 0.5)", "band_gap_with_spin_orbit_eV": 0.82, "least_direct_gap_with_spin_orbit_eV": 1.43}, "ground_state": {"method": "r²SCAN+rVV10", "program": "our DFT code", "energy_above_hull_meV_per_atom": 5, "band_gap_eV": 0.72, "band_gap_with_spin_orbit_eV": 0.6, "magnetic_order_without_4f_moments": "none"}, "notes_on_the_results": {"notes": ["The gap with spin–orbit coupling is HSE06's, less the 0.12 eV that the coupling takes from the gap in VASP's r²SCAN on this structure. That is only an estimate, and may be too wide, since VASP's band edges weren't searched for. The least direct gap with it is estimated in the same way. The coupling can't be added in our DFT code, since our PAW files with 4f electrons in the core are only scalar-relativistic.", "The remaining notes are on the crystal's structure and ground state.", "The ground state's band edges weren't searched for again with spin–orbit coupling, so its gap with that may be too wide."]}, "run_times": {"this_property": ["Our DFT code, HSE06 single point with band energies (12 atoms, 36 k-points, bands at 6 k-points): 3.0 min on 32 vCPUs (Intel Xeon)."]}}